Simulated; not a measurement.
{"formula": "TiO", "space_group": "P-62m", "property": "a calculation that gave no result", "of": {"calculation": "a swap", "settings": {"elements": "electronegative"}}, "method": {"name": "a swap, for the crystal as relaxed in r²SCAN+U (U = 1.4 eV on Ti)", "program": "dft"}, "notes": ["The remaining notes are on the crystal's structure and ground state.", "r²SCAN+U can choose the wrong magnetic order, or give one to a crystal that really has none.", "A U can give moments to a compound with one d electron that really has none, as it does the metal SrVO₃, and VO₂, whose ions really pair."], "caution": "The crystal's structure or ground state is in some doubt; see the notes after the results.", "structure": {"cell": {"a": 5.009, "c": 2.893}, "sites": [["Ti", "1a", 0, 0, 0], ["Ti", "2d", "1/3", "2/3", 0.5], ["O", "3f", 0.3917, 0, 0]], "relaxed_in": "r²SCAN+U (U = 1.4 eV on Ti)", "starting_structure": "a calculated one from the Materials Project"}, "ground_state": {"method": "r²SCAN+U", "program": "dft", "energy_above_hull_meV_per_atom": 13, "magnetic_order": "antiferromagnetic"}, "notes_on_the_results": {"notes": ["The calculation didn't finish.", "The remaining notes are on the crystal's structure and ground state.", "The lowest calculated mixture of competing phases rests on the fitted energy of Ti, with which that metal's compounds are usually off by 0.1 eV for each of its atoms, and seldom by over 0.3. Alloys and other metal-rich compounds of Ti are left out in r²SCAN+U, and one of them might lower the mixture.", "The crystal comes out as a metal with its U, which suits insulators: a U favours moments, and an order of charges or orbitals that would open a gap can be missed."]}, "run_times": {"this_calculation": ["The learned potential PET-OMat, relaxations of a supercell with an antisite pair (96 atoms, 2 defect positions): 34 s on 16 vCPUs (Intel Xeon).", "r²SCAN+U relaxation in a fixed cell (96 atoms, 3×3×3 k-mesh, spin-polarised, 18 steps): 3.1 h on 16 vCPUs (AMD EPYC).", "r²SCAN+U single point, 3 runs (spin-polarised): from 30 s (12 atoms, 1,440 k-points) to 10 min (96 atoms, 3×3×3 k-mesh) on 16 vCPUs (AMD EPYC), summing to 20 min.", "r²SCAN+U single point (12 atoms, 6×6×6 k-mesh, spin-polarised): 28 s on 4 vCPUs (Intel Xeon).", "r²SCAN+U relaxation in a fixed cell, with its SCF unconverged, 2 runs (96 atoms, 3×3×3 k-mesh, spin-polarised, 1 step): 26 to 74 min each on 32 vCPUs (AMD EPYC).", "r²SCAN+U relaxation in a fixed cell, out of memory (96 atoms, 3×3×3 k-mesh, spin-polarised): 15 s on 32 vCPUs (AMD EPYC).", "Together these used 108 vCPU-hours."]}}